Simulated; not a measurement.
{"formula": "Ba2LaInS5", "space_group": "Cmc2_1", "property": "relaxed structure and formation energy", "method": {"name": "r²SCAN+rVV10", "program": "dft", "known_error": "On compounds with a large volume per atom in our tests, it missed measured formation enthalpies by 0.06 eV per atom and volumes by 1.7% on average. Its competing phases and elements may have used any of our builds. Put on one zero, their energies agreed within 0.13 meV per atom in nine of ten, but about one magnetic run in fifty ended in another state."}, "notes": ["The hull is built from a list of measured and predicted phases of these elements, in the same method. Most of those were relaxed by a learned potential and then loosely by DFT, which in a few left the potential's cell as it was.", "A label such as Ba1 counts that element's sites, in the structure's order.", "The formation energy is relative to bcc Ba, double hcp La, fcc In and orthorhombic S₈.", "Our list of phases has no other structure of this formula, so none was compared.", "The gap in r²SCAN+rVV10 is typically 20 to 30% too narrow, by our tests."], "values": {"formation_energy_eV_per_atom": -2.051, "energy_above_hull_meV_per_atom": 24, "cohesive_energy_eV_per_atom": 5.02, "band_gap_eV": 1.97, "gap_is_direct": true, "least_direct_gap_eV": 1.97, "density_g_per_cm3": 4.61, "volume_Å3_per_atom": 27.55, "magnetic_order": "none", "dimensions_of_bonding": 3, "is_polar": true, "nearest_neighbours_Å": {"In–S": 2.41, "La–S": 2.78, "Ba–S": 3.15}, "neighbours": {"Ba1": "8 S at 3.20 to 3.41 Å", "Ba2": "8 S at 3.15 to 3.75 Å [1 more S at 4.42 Å]", "La": "6 S at 2.78 to 3.05 Å [LaS₆ octahedron, angles 83 to 99°]", "In": "5 S (4 at 2.41 to 2.64 and 1 at 3.32 Å)", "S1": "2 In at 2.52 Å (114° apart), 1 La at 3.05 Å and 2 Ba at 3.36 and 3.75 Å", "S2": "2 La at 2.84 Å (96° apart) and 3 Ba at 3.21 Å", "S3": "1 In at 2.64 Å, 2 La at 2.92 Å and 3 Ba (2 at 3.41 and 1 at 3.53 Å)", "S4": "1 La at 2.78 Å, 4 Ba (2 at 3.20 and 2 at 3.21 Å) and 1 In at 3.32 Å", "S5": "1 In at 2.41 Å and 4 Ba (2 at 3.15 and 2 at 3.22 Å)"}, "shortest_distances_of_other_pairs_Å": {"La–In": 3.85}, "lowest_mixture_of_other_formulas": [{"formula": "Ba3LaInS6", "space_group": "R-3c", "share_of_atoms": 0.733, "formation_energy_eV_per_atom": -2.155, "structure_is_by_analogy": true}, {"formula": "BaLa2In2S7", "space_group": "Pbam", "share_of_atoms": 0.267, "formation_energy_eV_per_atom": -1.855, "structure_is_from": "OQMD"}], "energy_above_that_mixture_meV_per_atom": 24}, "structure": {"cell": {"a": 4.232, "b": 18.173, "c": 12.894}, "sites": [["Ba", "4a", 0, 0.1118, 0], ["Ba", "4a", 0, 0.1312, 0.3706], ["La", "4a", 0, 0.2122, 0.6669], ["In", "4a", 0, 0.4569, 0.2416], ["S", "4a", 0, 0.0461, 0.6359], ["S", "4a", 0, 0.2882, 0.0197], ["S", "4a", 0, 0.3214, 0.3154], ["S", "4a", 0, 0.365, 0.6831], ["S", "4a", 0, 0.493, 0.9148]], "relaxed_in": "r²SCAN+rVV10", "before_relaxation": {"source": "a calculated one from the Alexandria database", "space_group": "Cmc2_1", "cell": {"a": 4.254, "b": 18.627, "c": 13.037}, "sites": [["Ba", "4a", 0, 0.1135, 0], ["Ba", "4a", 0, 0.1292, 0.3664], ["La", "4a", 0, 0.2113, 0.6627], ["In", "4a", 0, 0.4503, 0.2416], ["S", "4a", 0, 0.0468, 0.6346], ["S", "4a", 0, 0.2897, 0.0175], ["S", "4a", 0, 0.3198, 0.3124], ["S", "4a", 0, 0.3596, 0.6798], ["S", "4a", 0, 0.4949, 0.9105]]}}, "notes_on_the_results": {"notes": ["DFT reaches this structure both by itself and after a learned potential has taken the relaxation's first steps. No distortion of lower symmetry was looked for, except any that an order of spins or orbitals brings, so the crystal may be unstable against one.", "Through its 8 S, Ba1 shares faces with 3 Ba, edges with 3 Ba, 3 La and 4 In, and corners with 4 Ba and 3 La. Through its 8 S, Ba2 shares faces with 3 Ba and 1 La, edges with 3 Ba, 2 La and 2 In, and corners with 4 Ba, 2 La and 3 In. Through its 6 S, La shares a face with 1 Ba, edges with 5 Ba, 2 La and 2 In, and corners with 5 Ba and 1 In. Through its 5 S, In shares edges with 6 Ba and 2 La, and corners with 3 Ba, 1 La and 2 In (In–S–In 114°).", "No moments survive from a start with parallel spins.", "The band gap is direct, at Γ."]}, "run_times": {"relaxation_and_ground_state": ["The learned potential PET-MAD, first guess at the structure, which DFT may not use (18 atoms): 12 s on 4 vCPUs (AMD EPYC).", "r²SCAN+rVV10 single point, 2 runs (18 atoms, 20 k-points, spin-polarised): 35 to 36 s each on 4 vCPUs (AMD EPYC).", "r²SCAN+rVV10 single point (18 atoms, 80 k-points): 13 s on 16 vCPUs (AMD EPYC).", "r²SCAN+rVV10 relaxation, 2 runs (18 atoms, 20 k-points): 18 s (7 steps) and 21 s (8 steps) on 16 vCPUs (AMD EPYC).", "r²SCAN+rVV10 single point with band energies (18 atoms, 20 k-points, bands at 48 k-points): 19 s on 16 vCPUs (AMD EPYC).", "r²SCAN+rVV10 single point with band energies (18 atoms, 20 k-points, bands at 4 k-points): 24 s on 4 vCPUs (AMD EPYC).", "Together these used 26 vCPU-minutes."]}}